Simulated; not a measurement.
{"formula": "LaTmO3", "space_group": "Pnma", "property": "point defect", "of": {"defect": "interstitial H"}, "method": {"name": "DD-RSH-CAM supercell at one k-point, with the atoms held where r²SCAN left them after a search in PBEsol, and corrected for its size", "program": "VASP 6.6.1, with our DFT code for the band gap and the permittivities, and pydefect 0.10.1 for the correction", "known_error": "Hydrogen's levels were 0.13 eV from measured ones on average in eight semiconductors, though in wide gaps it came out deep where a shallow state is also seen."}, "notes": ["Charges from +1 to −3 were calculated, in a supercell of 80 atoms whose images lie 11.7 Å apart. There, at one mean-value k-point, away from Γ, VASP relaxed 19 defect structures with PBEsol, and then, with r²SCAN, the best at each charge that the defect held. A relaxation stops, often at its first step in the second functional, once it is predicted to gain under 4 meV more in the first or 8 meV in the second, and that gain is counted. One that runs out of steps may have up to 50 meV left. The size correction (after Kumagai and Oba) uses a static permittivity of 27 to 38 by axis.", "VASP then ran DD-RSH-CAM on five of the defect's structures and on the perfect cell, with the atoms held. Those are the states that were stable in r²SCAN or might become so, and the hybrid hasn't tested any other charge. The valence-band top is the perfect cell's highest level, moved by r²SCAN's step from its k-point to the true top, and the gap of 7.7 eV is DD-RSH-CAM's by our DFT code. The 4f electrons of Tm are held in the core, so any band edge, level or trapping that they would bring is left out. DD-RSH-CAM's share of exact exchange falls from 100% at short range to 24% at long range, which is the inverse of the crystal's electronic permittivity, and is half way between at 0.3 Å.", "The study in r²SCAN has these doubts. A charge more negative than −1 would be unusual for this defect, and isn't counted. Its last electrons may be trapped on the host's atoms beside it. Whether a charge more negative than −1 is stable isn't known, since that turns on an energy that this method can't give. The hybrid ran only on its structures, so a level beside a charge of −2 isn't settled here either.", "Only its likeliest places were calculated, so a lower one may have been missed. Only the nearest neighbours are listed, so longer bonds may be left out.", "In our tests on nine oxides of Zn, Cd or main-group metals, DD-RSH-CAM's gap was always wider than the measured one, by 0.7 eV on average. So this gap may be too wide, and levels may lie nearer one edge or both than is given.", "The remaining notes are on the crystal's structure and ground state.", "Tm is calculated as trivalent, with its 4f electrons held in the core, so their moment and levels are left out. Its PAW file is pslibrary's, regenerated with an added f projector that was set by agreement with VASP.", "Tm's empty 4f level may really lie below the conduction band, and narrow the gap.", "The gap in r²SCAN is usually too narrow, unless a real 4f level lies inside it."], "caution": "Some of these results are doubtful; see the notes after them.", "structure": {"cell": {"a": 6.017, "b": 8.394, "c": 5.828}, "sites": [["La", "4c", 0.0487, 0.25, 0.4854], ["Tm", "4a", 0, 0, 0], ["O", "4c", 0.4485, 0.25, 0.6212], ["O", "8d", 0.196, 0.5645, 0.6944]], "relaxed_in": "r²SCAN", "starting_structure": "a calculated one from the Materials Project"}, "values": {"host_band_gap_eV": 7.75, "stable_charges": [1, -1], "further_charges_may_be_stable": true, "transition_levels": [{"charges": "+1/-1", "above_valence_band_eV": 4.69, "below_conduction_band_eV": 3.06}]}, "ground_state": {"method": "r²SCAN", "program": "our DFT code", "energy_above_hull_meV_per_atom": 0, "magnetic_order_without_4f_moments": "none"}, "notes_on_the_results": {"notes": ["As the Fermi level rises through the gap, the defect's charge seems to go from +1 to −1, then −2, then −3. (+1/−1) lies 4.69 eV above the valence-band top and 3.06 eV below the conduction-band bottom. It takes more than one electron at once (negative U), and there the charge 0 lies 1.66 eV higher. (−1/−2) isn't settled, and came out 6.60 eV above the valence-band top and 1.14 eV below the conduction-band bottom. (−2/−3) isn't settled, and came out 6.84 eV above the valence-band top and 0.91 eV below the conduction-band bottom.", "Counting from the valence-band top, the study from r²SCAN's energies, in HSE06's gap of 6.4 eV, has (+1/−1) at 3.72 eV; (−1/−2) at 5.63 eV; (−2/−3) at 5.86 eV. That puts (+1/−1) 2.73 eV, (−1/−2) 0.82 eV and (−2/−3) 0.59 eV below HSE06's conduction-band bottom. Not all of that study's levels are settled.", "At a charge of +1, it has 1 O at 0.98 Å. At a charge of −1, it has 2 Tm at 2.24 to 2.29 Å, 4 O at 2.30 to 2.73 Å and 2 La at 2.38 to 2.45 Å. At a charge of −2, with one unpaired electron and 63% of the atoms' spin on one La and one Tm, it has 2 Tm at 2.16 Å, 3 O at 2.32 to 2.41 Å and 2 La at 2.43 to 2.48 Å, and one O atom has moved 0.9 Å away from it. At a charge of −3, it has 2 Tm at 2.10 Å, 3 O at 2.31 to 2.47 Å and 2 La at 2.37 to 2.59 Å, and one O atom has moved 1.1 Å away from it.", "Much of the conduction-band bottom lies on La, whose 4f levels r²SCAN misplaces, so the defect's levels are less sure than usual.", "The remaining notes are on the crystal's structure and ground state.", "Learned potentials relaxed some other structures of this formula and put them higher, and DFT didn't calculate them, so one may still be lower."]}, "run_times": {"this_property": ["Our DFT code, r²SCAN DFPT permittivity and Born charges with their ground state (20 atoms, 36 k-points, 144-point k-mesh for the field's response in a reduced basis): 9.3 min on 4 vCPUs (Intel Xeon Platinum 8488C).", "Our DFT code, RPA@r²SCAN dielectric matrix at one q-point with its ground state (20 atoms, 2 k-points, 1,228 empty bands, 150 eV screening cutoff): 17 s on 16 vCPUs (AMD EPYC).", "Our DFT code, DD-RSH-CAM single point (20 atoms, 24 k-points): 72 s on 16 vCPUs (Intel Xeon Platinum 8488C).", "Our DFT code, DD-RSH-CAM's screened stand-in single point with band energies (20 atoms, 24 k-points, bands at 2 k-points): 1.8 min on 16 vCPUs (Intel Xeon).", "Our DFT code, r²SCAN single point (20 atoms, 36 k-points): 16 s on 4 vCPUs (Intel Xeon Platinum 8259CL).", "Our DFT code, HSE06 single point with band energies (20 atoms, 24 k-points, bands at 2 k-points): 2.2 min on 16 vCPUs (Intel Xeon).", "Our DFT code, r²SCAN single point with band energies (20 atoms, 64 k-points, bands at 4 k-points): 24 s on 4 vCPUs (Intel Xeon 6975P-C).", "Our DFT code, r²SCAN DFPT Γ-point phonons, permittivity and Born charges with their ground state (20 atoms, 36 k-points, 144-point k-mesh for the field's response in a reduced basis): 3.9 min on 16 vCPUs (AMD EPYC).", "pydefect, finite-size charge corrections, 26 runs: 2 to 4 s each on 4 vCPUs (AMD EPYC), summing to 65 s.", "Its runs, timed or not, include those on the perfect crystal, and the semilocal search for the defect's structures."]}}